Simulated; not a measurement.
{"material": "amorphous La₀.₈Zr₀.₂O₁.₆ on monolayer MoTe₂", "family": "amorphous insulators on monolayer channels", "design": {"channel": "MoTe2", "host": "La", "guest": "Zr", "share": 0.2, "nitrogen": 0}, "what": "one periodic stack of partly crystallised La₀.₈Zr₀.₂O₁.₆ and monolayer MoTe₂, with two interfaces", "formula": "La40Mo12Zr10H8O84Te24", "method": "A stack is periodic, with one perfect trigonal prismatic sheet of 12 formula units between the two faces of a film of the insulator. The film was melted and quenched alone by the learned potential PET-MAD, with every mass set to 25 u, and four hydrogens on each face, which extra anions balance (two H₂O in an oxide). Restraints kept it within 21 Å, the anions apart, and each hydrogen on an anion near its face. That potential, with D3's dispersion, laid the sheet on the film and set the stack's height. Then r²SCAN+rVV10 relaxed its atoms for up to about eight steps at Γ, and r²SCAN at one other k-point lined up the sheet and the film's middle by the potentials at their atoms. The insulator's edges are medians over 6 cells of the glass alone, which PET-MAD quenched and r²SCAN relaxed. They are from PBE0 with 1/ε∞ of exact exchange, in one snapshot of PET-MAD's zero-point and 300 K vibrations. The sheet is cut from the 2H crystal, as r²SCAN+rVV10 relaxes that. Its edges are the free sheet's in HSE06, each moved as spin–orbit coupling moves r²SCAN's. The code is our DFT code, but for the crystal, the spin–orbit shifts and the glass's ε∞, which are VASP's.", "check_against_measurements": {"summary": "This method failed its check, against 20 barriers for holes by photoemission on MoS₂ and WS₂ of one or more layers. A change of insulator was 1.31 eV off (root mean square), where 0.5 was allowed and predicting no change gives 1.28. The values were 1.0 eV off, and the worst, one each of TiO₂ and ZnO, 2.5 eV. Three changes of channel on silica were 0.95 eV off, against 0.57. Six conduction edges by internal photoemission were from 0.4 eV too low to 1.4 eV too high. These figures are from before hydrogen was tethered to the anions in the melt. The channel's gap, which the barrier for electrons subtracts, is unchecked, as are the density, the permittivity and the bonds.", "properties": {}}, "caveats": ["The barriers rest on the dipoles of the film's faces, which the potential and the assumed amount of hydrogen set, and the standard errors leave that out. The potential feels no long-range field, and nothing keeps a film unpolarised. So a stack's barriers are for the film's middle, between faces whose own can differ by 2 eV. An insulator that is grown on a sheet may meet it quite differently, and its screening of the sheet's gap isn't included.", "A stack has a gap if r²SCAN gives it over 0.3 eV at its one k-point. The others are averaged in, and the mean is unsound if they are the majority.", "By our own rule, a cell is partly crystallised if its cations' strongest Bragg peak is over half a perfect crystal's. Glassy ones have 0.15 to 0.4 of it, and some lie between.", "The hybrid's gaps of these glasses can miss those of real films by about 2 eV either way. Silica's is 9.9 eV against a measured 8.9 (Afanas'ev and Stesmans, 2000).", "The quick quench leaves defects in some films, such as molecules of water, or silicon with under four anions."], "this_stack": {"electron_barrier_ev": 2.803, "hole_barrier_ev": 1.3, "r2scan_gap_at_one_k_point_ev": 1.463}, "mean_of_all_stacks": {"electron_barrier_ev": 3.114, "hole_barrier_ev": 0.988, "percent_with_a_gap": 100.0}, "partly_crystallised": true, "strongest_bragg_peak_of_the_cations": 0.569, "closest_pair_across_without_hydrogen": {"atoms": "Te–O", "angstrom": 2.81}, "hydrogens_on_no_anion": 0, "oxygens_with_two_or_more_hydrogens": 0, "quench_ps": 14.7, "structure_from_learned_potential": {"lattice_angstrom": [[12.271, 0.0, 0.0], [-6.135, 10.627, 0.0], [0.0, 0.0, 25.718]], "sites_fractional": [["Mo", 0.1404, 0.6415, 0.0649], ["Te", 0.8065, 0.3115, 0.995], ["Te", 0.8073, 0.3037, 0.1341], ["Mo", 0.3081, 0.9767, 0.0645], ["Te", 0.9724, 0.6414, 0.9963], ["Te", 0.9776, 0.6443, 0.1356], ["Mo", 0.1422, 0.1424, 0.0627], ["Te", 0.8074, 0.8047, 0.9955], ["Te", 0.8092, 0.8108, 0.1349], ["Mo", 0.3135, 0.4733, 0.0651], ["Te", 0.9726, 0.1398, 0.9928], ["Te", 0.9731, 0.1385, 0.132], ["Mo", 0.4775, 0.8081, 0.065], ["Te", 0.1444, 0.473, 0.9969], ["Te", 0.1399, 0.4704, 0.1316], ["Mo", 0.4746, 0.3056, 0.0637], ["Te", 0.1412, 0.9739, 0.9938], ["Te", 0.1428, 0.9788, 0.1341], ["Mo", 0.6431, 0.6396, 0.067], ["Te", 0.3104, 0.3084, 0.993], ["Te", 0.3095, 0.3051, 0.1338], ["Mo", 0.8058, 0.9734, 0.063], ["Te", 0.4803, 0.6401, 0.9968], ["Te", 0.4755, 0.6414, 0.1358], ["Mo", 0.6412, 0.139, 0.0636], ["Te", 0.3082, 0.8089, 0.9968], ["Te", 0.3087, 0.8083, 0.1334], ["Mo", 0.8088, 0.4752, 0.0667], ["Te", 0.4746, 0.1396, 0.9938], ["Te", 0.4761, 0.1405, 0.1335], ["Mo", 0.9762, 0.8101, 0.0655], ["Te", 0.6436, 0.475, 0.9962], ["Te", 0.6385, 0.4687, 0.1355], ["Mo", 0.9709, 0.3039, 0.0632], ["Te", 0.6388, 0.9718, 0.9926], ["Te", 0.6432, 0.9749, 0.1344], ["O", 0.3416, 0.1223, 0.8667], ["La", 0.2006, 0.7424, 0.3944], ["O", 0.0934, 0.95, 0.4627], ["O", 0.8775, 0.8212, 0.3036], ["O", 0.8003, 0.957, 0.6951], ["La", 0.0364, 0.0436, 0.274], ["La", 0.5545, 0.4793, 0.6351], ["O", 0.5395, 0.0802, 0.5039], ["O", 0.9283, 0.1339, 0.5391], ["O", 0.2241, 0.7895, 0.492], ["O", 0.7406, 0.3266, 0.5875], ["La", 0.2041, 0.1751, 0.8245], ["O", 0.3543, 0.0397, 0.3771], ["O", 0.7638, 0.6092, 0.2409], ["O", 0.1148, 0.938, 0.6578], ["La", 0.2113, 0.8106, 0.6277], ["O", 0.5347, 0.8516, 0.7392], ["O", 0.558, 0.1008, 0.6895], ["La", 0.7309, 0.4248, 0.5128], ["O", 0.3918, 0.7294, 0.4053], ["O", 0.1819, 0.1133, 0.5509], ["O", 0.0573, 0.0389, 0.7576], ["O", 0.8553, 0.0671, 0.2951], ["La", 0.3454, 0.3606, 0.5033], ["O", 0.2603, 0.1702, 0.301], ["O", 0.9169, 0.8621, 0.5486], ["O", 0.2926, 0.8158, 0.317], ["O", 0.0152, 0.3746, 0.5912], ["La", 0.0346, 0.4089, 0.2854], ["O", 0.4868, 0.6848, 0.5692], ["O", 0.4321, 0.5603, 0.6908], ["La", 0.8967, 0.772, 0.6362], ["La", 0.8379, 0.8775, 0.7703], ["La", 0.6684, 0.6997, 0.5236], ["Zr", 0.6909, 0.4496, 0.277], ["O", 0.4728, 0.946, 0.2445], ["O", 0.1617, 0.8999, 0.8133], ["La", 0.7018, 0.073, 0.7351], ["Zr", 0.8926, 0.1433, 0.8532], ["O", 0.8486, 0.5356, 0.8102], ["O", 0.002, 0.6803, 0.5937], ["O", 0.7825, 0.5567, 0.6742], ["O", 0.6665, 0.6489, 0.7708], ["La", 0.0685, 0.6757, 0.8112], ["La", 0.8955, 0.8393, 0.395], ["O", 0.7975, 0.1994, 0.8923], ["Zr", 0.3614, 0.0152, 0.8179], ["O", 0.383, 0.4007, 0.8472], ["O", 0.5876, 0.2398, 0.2691], ["O", 0.598, 0.8333, 0.4733], ["La", 0.3795, 0.6863, 0.4992], ["O", 0.4901, 0.5609, 0.4702], ["O", 0.3761, 0.3687, 0.3875], ["La", 0.7487, 0.3115, 0.832], ["O", 0.9418, 0.7693, 0.7404], ["O", 0.2017, 0.6285, 0.2463], ["La", 0.0223, 0.354, 0.5056], ["O", 0.8417, 0.2418, 0.4521], ["La", 0.6813, 0.0739, 0.2941], ["O", 0.1444, 0.5395, 0.7906], ["O", 0.0996, 0.5874, 0.8868], ["O", 0.1265, 0.9082, 0.2634], ["La", 0.7243, 0.0436, 0.4988], ["O", 0.9495, 0.5137, 0.4835], ["O", 0.4052, 0.6204, 0.7999], ["O", 0.1147, 0.3258, 0.344], ["O", 0.1204, 0.5021, 0.6853], ["La", 0.0007, 0.7284, 0.5027], ["O", 0.5428, 0.4094, 0.7403], ["La", 0.234, 0.4972, 0.8603], ["O", 0.9728, 0.0176, 0.8618], ["O", 0.0322, 0.0417, 0.362], ["Zr", 0.1244, 0.9235, 0.7368], ["La", 0.9053, 0.4342, 0.6457], ["La", 0.2512, 0.164, 0.6348], ["O", 0.8733, 0.4641, 0.2512], ["Zr", 0.0192, 0.0435, 0.5045], ["O", 0.4259, 0.6189, 0.2732], ["La", 0.5722, 0.804, 0.644], ["La", 0.9366, 0.1648, 0.3839], ["La", 0.9128, 0.1288, 0.6279], ["O", 0.5547, 0.4833, 0.3033], ["O", 0.8435, 0.2787, 0.3355], ["O", 0.6907, 0.7063, 0.6202], ["La", 0.2948, 0.0142, 0.5089], ["O", 0.6425, 0.0194, 0.3908], ["La", 0.5643, 0.1267, 0.6005], ["O", 0.3613, 0.8502, 0.8239], ["La", 0.9813, 0.7084, 0.2884], ["O", 0.3869, 0.691, 0.8992], ["O", 0.3509, 0.3684, 0.5963], ["La", 0.8743, 0.4365, 0.3956], ["O", 0.1201, 0.2528, 0.6593], ["O", 0.7787, 0.5205, 0.3414], ["La", 0.5859, 0.5066, 0.4014], ["O", 0.6016, 0.4837, 0.549], ["O", 0.3439, 0.7335, 0.6417], ["O", 0.7491, 0.9851, 0.8161], ["O", 0.1871, 0.7898, 0.7208], ["O", 0.3924, 0.2038, 0.4687], ["O", 0.8685, 0.2426, 0.6839], ["O", 0.658, 0.3602, 0.4282], ["O", 0.7105, 0.3456, 0.7438], ["Zr", 0.7429, 0.5411, 0.7497], ["Zr", 0.3935, 0.77, 0.2727], ["La", 0.6544, 0.7082, 0.2798], ["O", 0.3402, 0.0112, 0.5952], ["O", 0.5712, 0.8494, 0.3111], ["La", 0.3217, 0.3945, 0.3036], ["Zr", 0.5224, 0.2239, 0.726], ["La", 0.2389, 0.4732, 0.6195], ["O", 0.2668, 0.3522, 0.7607], ["O", 0.238, 0.4793, 0.5233], ["O", 0.8673, 0.9864, 0.4506], ["O", 0.6752, 0.0081, 0.5963], ["La", 0.5444, 0.1457, 0.4207], ["O", 0.5535, 0.1355, 0.7986], ["Zr", 0.573, 0.828, 0.3932], ["La", 0.3323, 0.02, 0.2849], ["La", 0.2375, 0.1505, 0.395], ["O", 0.327, 0.0933, 0.7503], ["La", 0.3102, 0.6891, 0.7309], ["O", 0.4773, 0.2553, 0.6535], ["O", 0.0599, 0.554, 0.3493], ["O", 0.8653, 0.2352, 0.7922], ["O", 0.0196, 0.7508, 0.3806], ["O", 0.6599, 0.7254, 0.374], ["O", 0.7903, 0.6384, 0.4689], ["Zr", 0.4431, 0.4975, 0.7622], ["O", 0.0794, 0.2747, 0.8421], ["La", 0.5274, 0.8237, 0.8317], ["La", 0.0677, 0.3329, 0.7399], ["O", 0.1337, 0.2927, 0.2426], ["O", 0.12, 0.2144, 0.4624], ["H", 0.2082, 0.5975, 0.2126], ["H", 0.8825, 0.4829, 0.2144], ["H", 0.5714, 0.2141, 0.233], ["H", 0.1532, 0.301, 0.2061], ["H", 0.4382, 0.4056, 0.8748], ["H", 0.0853, 0.6076, 0.9214], ["H", 0.3426, 0.7324, 0.9116], ["H", 0.964, 0.9702, 0.8928]]}, "structure_after_r2scan": {"lattice_angstrom": [[12.271, 0.0, 0.0], [-6.135, 10.627, 0.0], [0.0, 0.0, 25.718]], "sites_fractional": [["Mo", 0.1277, 0.6313, 0.0616], ["Te", 0.7911, 0.3013, 0.9932], ["Te", 0.7921, 0.292, 0.1324], ["Mo", 0.2927, 0.9641, 0.0617], ["Te", 0.957, 0.6309, 0.9942], ["Te", 0.9649, 0.6357, 0.1325], ["Mo", 0.1269, 0.1303, 0.0599], ["Te", 0.7923, 0.7936, 0.9927], ["Te", 0.7942, 0.7996, 0.1335], ["Mo", 0.2967, 0.4626, 0.0622], ["Te", 0.9576, 0.1291, 0.9909], ["Te", 0.9584, 0.1272, 0.1302], ["Mo", 0.4607, 0.7962, 0.0621], ["Te", 0.128, 0.4611, 0.9934], ["Te", 0.1247, 0.4612, 0.1298], ["Mo", 0.461, 0.294, 0.0604], ["Te", 0.1259, 0.9621, 0.9908], ["Te", 0.1286, 0.9687, 0.1318], ["Mo", 0.6293, 0.6282, 0.0647], ["Te", 0.2953, 0.2973, 0.9903], ["Te", 0.2962, 0.2943, 0.13], ["Mo", 0.7913, 0.9615, 0.0607], ["Te", 0.4659, 0.6295, 0.9936], ["Te", 0.4606, 0.63, 0.133], ["Mo", 0.6263, 0.1278, 0.0615], ["Te", 0.2947, 0.7985, 0.9927], ["Te", 0.293, 0.7969, 0.132], ["Mo", 0.7931, 0.4645, 0.0653], ["Te", 0.4607, 0.1277, 0.9905], ["Te", 0.46, 0.1286, 0.1313], ["Mo", 0.9609, 0.8006, 0.0632], ["Te", 0.63, 0.4644, 0.9931], ["Te", 0.6222, 0.4568, 0.1338], ["Mo", 0.9566, 0.2936, 0.061], ["Te", 0.6244, 0.9611, 0.9905], ["Te", 0.6277, 0.9623, 0.1319], ["O", 0.3373, 0.1282, 0.871], ["La", 0.2239, 0.7876, 0.3962], ["O", 0.0994, 0.9505, 0.4627], ["O", 0.8819, 0.817, 0.3043], ["O", 0.8034, 0.9604, 0.6953], ["La", 0.0368, 0.0399, 0.2752], ["La", 0.5589, 0.4812, 0.6347], ["O", 0.555, 0.1016, 0.5056], ["O", 0.9308, 0.1314, 0.5401], ["O", 0.2334, 0.7975, 0.494], ["O", 0.7413, 0.3344, 0.5897], ["La", 0.2095, 0.1857, 0.8238], ["O", 0.3467, 0.0196, 0.38], ["O", 0.7543, 0.6019, 0.2358], ["O", 0.119, 0.9417, 0.6601], ["La", 0.2163, 0.8152, 0.629], ["O", 0.5391, 0.8577, 0.7425], ["O", 0.5598, 0.1055, 0.6935], ["La", 0.7275, 0.4172, 0.5118], ["O", 0.3934, 0.7406, 0.4047], ["O", 0.1854, 0.116, 0.5509], ["O", 0.0624, 0.0437, 0.7585], ["O", 0.8566, 0.0677, 0.2929], ["La", 0.3539, 0.3664, 0.5049], ["O", 0.2627, 0.1662, 0.3017], ["O", 0.9223, 0.8612, 0.5483], ["O", 0.2756, 0.8078, 0.3101], ["O", 0.0167, 0.3732, 0.5923], ["La", 0.0294, 0.4021, 0.283], ["O", 0.4872, 0.6828, 0.5698], ["O", 0.4391, 0.5687, 0.6918], ["La", 0.9015, 0.7757, 0.6367], ["La", 0.8437, 0.8831, 0.7705], ["La", 0.6711, 0.7003, 0.5226], ["Zr", 0.6915, 0.4486, 0.2759], ["O", 0.4704, 0.937, 0.2425], ["O", 0.1677, 0.9026, 0.8156], ["La", 0.706, 0.0793, 0.737], ["Zr", 0.8981, 0.1481, 0.8555], ["O", 0.8491, 0.5394, 0.8129], ["O", 0.0058, 0.6798, 0.5962], ["O", 0.7885, 0.5623, 0.676], ["O", 0.669, 0.6526, 0.7727], ["La", 0.0677, 0.68, 0.8117], ["La", 0.8964, 0.8347, 0.3959], ["O", 0.803, 0.2013, 0.8964], ["Zr", 0.365, 0.0241, 0.8233], ["O", 0.3952, 0.4126, 0.8483], ["O", 0.5885, 0.2386, 0.2682], ["O", 0.5971, 0.8349, 0.4748], ["La", 0.3797, 0.687, 0.4995], ["O", 0.4908, 0.5646, 0.4685], ["O", 0.3755, 0.3668, 0.3872], ["La", 0.752, 0.3177, 0.8341], ["O", 0.9496, 0.7732, 0.7442], ["O", 0.2208, 0.6127, 0.2407], ["La", 0.0248, 0.3538, 0.5066], ["O", 0.8459, 0.2424, 0.453], ["La", 0.6848, 0.0749, 0.2962], ["O", 0.1464, 0.5453, 0.7906], ["O", 0.1023, 0.5928, 0.8877], ["O", 0.1284, 0.9074, 0.2604], ["La", 0.7271, 0.0457, 0.5004], ["O", 0.9496, 0.5113, 0.4856], ["O", 0.4099, 0.629, 0.8017], ["O", 0.1147, 0.3255, 0.3429], ["O", 0.1235, 0.511, 0.6847], ["La", 0.0032, 0.7244, 0.5034], ["O", 0.5459, 0.4156, 0.7407], ["La", 0.2383, 0.5033, 0.8594], ["O", 0.9766, 0.0217, 0.8624], ["O", 0.0317, 0.0391, 0.3625], ["Zr", 0.1319, 0.9297, 0.739], ["La", 0.9119, 0.445, 0.6451], ["La", 0.254, 0.1676, 0.6358], ["O", 0.872, 0.4629, 0.2473], ["Zr", 0.0205, 0.0412, 0.5048], ["O", 0.4335, 0.6183, 0.2717], ["La", 0.5778, 0.8063, 0.6443], ["La", 0.9389, 0.1657, 0.3855], ["La", 0.918, 0.1375, 0.6293], ["O", 0.5547, 0.4794, 0.3041], ["O", 0.8433, 0.2794, 0.3359], ["O", 0.6954, 0.7075, 0.6189], ["La", 0.3009, 0.0213, 0.5106], ["O", 0.6478, 0.0208, 0.392], ["La", 0.5695, 0.1322, 0.6041], ["O", 0.3774, 0.8695, 0.8365], ["La", 0.9896, 0.7015, 0.291], ["O", 0.3802, 0.7019, 0.9035], ["O", 0.3544, 0.3721, 0.5979], ["La", 0.8856, 0.4516, 0.3944], ["O", 0.1248, 0.258, 0.6614], ["O", 0.7848, 0.5296, 0.3387], ["La", 0.5873, 0.5052, 0.4009], ["O", 0.5967, 0.4787, 0.5468], ["O", 0.3501, 0.7401, 0.6425], ["O", 0.755, 0.9894, 0.8182], ["O", 0.1969, 0.7987, 0.723], ["O", 0.399, 0.2078, 0.467], ["O", 0.8721, 0.2501, 0.6861], ["O", 0.6634, 0.3615, 0.424], ["O", 0.713, 0.3519, 0.7465], ["Zr", 0.7454, 0.5437, 0.7511], ["Zr", 0.3942, 0.7663, 0.2747], ["La", 0.6586, 0.7071, 0.2817], ["O", 0.3459, 0.016, 0.5965], ["O", 0.5712, 0.8486, 0.3127], ["La", 0.3222, 0.3914, 0.3036], ["Zr", 0.5231, 0.2284, 0.729], ["La", 0.2447, 0.4787, 0.62], ["O", 0.2713, 0.3675, 0.7641], ["O", 0.2412, 0.4799, 0.5242], ["O", 0.8669, 0.9804, 0.452], ["O", 0.6766, 0.0116, 0.5976], ["La", 0.5495, 0.1492, 0.4205], ["O", 0.5554, 0.1476, 0.8025], ["Zr", 0.5764, 0.8298, 0.3947], ["La", 0.331, 0.017, 0.2831], ["La", 0.2375, 0.1502, 0.3962], ["O", 0.3295, 0.1013, 0.7541], ["La", 0.3151, 0.6943, 0.7313], ["O", 0.4788, 0.2582, 0.6559], ["O", 0.0512, 0.5569, 0.338], ["O", 0.8696, 0.2396, 0.7951], ["O", 0.0182, 0.7385, 0.3868], ["O", 0.6635, 0.7269, 0.3757], ["O", 0.7916, 0.6351, 0.4694], ["Zr", 0.4519, 0.5086, 0.7634], ["O", 0.085, 0.2811, 0.8464], ["La", 0.5372, 0.8298, 0.8334], ["La", 0.0698, 0.3421, 0.7405], ["O", 0.1365, 0.2891, 0.2402], ["O", 0.1176, 0.2101, 0.461], ["H", 0.2528, 0.564, 0.2237], ["H", 0.881, 0.4893, 0.2114], ["H", 0.5728, 0.2101, 0.2325], ["H", 0.1577, 0.2991, 0.2038], ["H", 0.4509, 0.4154, 0.8754], ["H", 0.122, 0.6353, 0.9207], ["H", 0.3413, 0.7501, 0.8914], ["H", 0.9785, 0.973, 0.8913]]}, "definitions": "The barrier for holes is the channel's valence edge less the insulator's, and that for electrons is the insulator's conduction edge less the channel's. By our own rule, the glass's valence edge passes over one filled level for every 20 anions, which in oxides usually puts it 0.2 to 0.7 eV under the highest, and with nitrogen can put it further. Its conduction edge passes over up to as many empty levels that are spread over fewer than ten atoms.", "run_times": ["r²SCAN and HSE06 on the channel in our DFT code, 2 runs (3 to 12 atoms): 17 to 235 s each on 16 vCPUs (AMD EPYC, Intel Xeon).", "melt, quench and vibrations of the glass with PET-MAD, 6 runs (91 atoms): 1,679 to 1,784 s each on 4 vCPUs (AMD EPYC).", "r²SCAN relaxation of the glass in our DFT code, 6 runs (91 atoms): 136 to 759 s each on 16 vCPUs (AMD EPYC, Intel Xeon).", "levels of the glass in our DFT code, once with HSE06 and twice with dielectric-dependent PBE0, 6 runs (91 atoms): 269 to 463 s each on 16 vCPUs (AMD EPYC, Intel Xeon).", "melt and quench of the film with PET-MAD, 16 runs (142 atoms): 1,518 to 3,290 s each on 4 vCPUs (AMD EPYC).", "relaxation of the sheet on the film with PET-MAD and D3, 16 runs (178 atoms): 499 to 739 s each on 4 vCPUs (AMD EPYC).", "r²SCAN+rVV10 relaxation of the stack in our DFT code, 16 runs (178 atoms): 115 to 653 s each on 16 vCPUs (AMD EPYC, Intel Xeon)."]}